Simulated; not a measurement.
{"formula": "BaMn2TiSi2O10", "space_group": "P2_1/m", "property": "refractive index and optical absorption", "method": {"name": "r²SCAN+U by independent particles, moved to HSE06's gap, without excitons, local fields, phonons or spin–orbit coupling", "program": "dft", "known_error": "We have no test on magnets, and in our tests on 54 other crystals with direct gaps over 1.2 eV, it missed the refractive index measured below the gap by 3% on average."}, "notes": ["The onsets share the error of HSE06's gap. In our tests on 44 magnetic insulators of 3d metals, HSE06 missed the measured gap, mostly an edge of absorption, by 0.7 eV on average, and was usually too wide.", "The remaining notes are on the crystal's structure and ground state.", "In our tests on oxides, the gap in r²SCAN with a U missed measured ones by 0.5 eV on average, and was about as often too wide as too narrow.", "r²SCAN+U can choose the wrong magnetic order, or give one to a crystal that really has none."], "caution": "Some of these results are doubtful; see the notes after them.", "values": {"refractive_index_at_long_wavelengths": 2.03, "electronic_permittivity": 4.11, "refractive_index_at_589_nm": 2.34, "refractive_index_at_589_nm_by_polarisation": {"perpendicular to the ab plane": 1.93, "along a": 2.33, "along b": 2.7}, "birefringence_at_long_wavelengths": 0.265, "birefringence_at_589_nm": 0.77, "abbe_number": null, "onset_of_direct_absorption_at_1_per_μm_eV": 2.03, "onset_above_band_gap_eV": 0.34, "onset_of_direct_absorption_at_10_per_μm_eV": 2.4, "direct_absorption_at_589_nm_per_μm": 2.7, "efficiency_of_an_ideal_solar_cell_0.5_μm_thick_by_direct_absorption_percent": 17.9}, "structure": {"cell": {"a": 5.32, "b": 6.832, "c": 11.182, "beta": 94.9}, "sites": [["Ba", "2e", 0.2679, 0.25, 0.4333], ["Mn", "2a", 0, 0, 0], ["Mn", "2e", 0.4956, 0.25, 1.0004], ["Ti", "2e", 0.7765, 0.25, 0.6672], ["Si", "4f", 0.2932, 0.5194, 0.7541], ["O", "2e", 0.1872, 0.25, 0.0692], ["O", "2e", 0.6832, 0.25, 0.2644], ["O", "2e", 0.7973, 0.25, 0.5156], ["O", "2e", 0.8044, 0.25, 0.9321], ["O", "4f", 0.0087, 0.0424, 0.7125], ["O", "4f", 0.3511, 0.0136, 0.899], ["O", "4f", 0.5009, 0.5632, 0.3298]], "relaxed_in": "r²SCAN+U (U = 1.7 eV on Mn and 1.4 eV on Ti)", "starting_structure": "a calculated one from the Alexandria database"}, "ground_state": {"method": "r²SCAN+U", "program": "dft", "energy_above_hull_meV_per_atom": 87, "magnetic_order": "ferromagnetic", "kind_of_order_is_decided_in_this_method": false}, "notes_on_the_results": {"notes": ["Every transition is moved up by 1.14 eV, which makes the least direct gap 1.79 eV, as in HSE06. The band gap in HSE06 is 1.69 eV, and without phonons nothing is absorbed between the two.", "The transition across r²SCAN+U's least direct gap, at Γ, is forbidden or nearly so: its Kane energy 2|p|²/m is under 0.01 eV. The first transition at that point whose mean Kane energy is 1 eV or more lies 3.03 eV higher.", "Some polarisation reaches 1 per μm at 2.02 eV, and at 2.91 eV all of them do, a spread of 0.89 eV. The first polarisation lies along b and the last perpendicular to the ab plane, 90° apart.", "Up to 9 eV, the mean ε₂, smoothed by 0.1 eV, has peaks of 2.9 at 2.6 eV, 1.5 at 3.9 eV, 1.4 at 4.6 eV and 3.7 at 6.8 eV.", "Light of 589 nm lies above the direct gap, so the index there is the real part of a complex one, which we haven't tested and which can change fast with the wavelength. The mean index rises by 0.0782 from 656 to 486 nm, for an Abbe number of 17.1, which doesn't count, since the crystal absorbs at or near those wavelengths.", "Sunlight (AM1.5G) offers 22.7 mA/cm² above the band gap of 1.69 eV, of which a film 500 nm thick on a mirror, with no reflection at its front, absorbs 14.1 by direct transitions. With only the radiative loss of a perfect absorber with that gap, a film's efficiency would be 17.9%. That is as uncertain as the absorption near the edge.", "The shift exceeds the gap that it corrects, so the strength of the absorption near the edge is uncertain. Where that absorption is strong, the index is uncertain too, even at long wavelengths. In a magnet one shift for all transitions is crude, and those within an ion's own shell, which colour many such crystals, are missing.", "The remaining notes are on the crystal's structure and ground state.", "The magnetic order is undecided, since the lowest states are too close to rank with confidence."]}, "run_times": {"this_property": ["HSE06 single point with band energies (32 atoms, 16 k-points, bands at 5 k-points, spin-polarised): 61 s on 16 vCPUs (AMD EPYC).", "r²SCAN+U single point with independent-particle optics (32 atoms, 112 k-points, 258 bands, k·p interpolation between the k-points, spin-polarised): 2.1 min on 16 vCPUs (AMD EPYC).", "r²SCAN+U single point with independent-particle optics (32 atoms, 112 k-points, 1 k-point for the optics, 81 empty bands, spin-polarised): 63 s on 16 vCPUs (AMD EPYC).", "Together these used 67 vCPU-minutes."]}}